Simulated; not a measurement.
{"formula": "TaMnRu2", "space_group": "P4/mmm", "property": "Mössbauer parameters", "of": {"nucleus": "99Ru"}, "method": {"name": "r²SCAN", "program": "dft", "known_error": "In our tests its isomer shifts missed 11 measured ones by 0.06 mm/s on average, of a range of 1.9."}, "notes": ["The parameters are for atoms at rest. Velocities are for the γ ray of 89.4 keV. The coupling is eQVzz, for the excited level's tabulated quadrupole moment Q of +231 mb (Stone, IAEA, INDC(NDS)-0833, 2021).", "The hyperfine field rests on the calculated magnetic order, leaves out its orbital and dipolar parts, which can be as large, and isn't given as a value. In our tests on two oxides, with parallel spins, it was 0.9 and 2.9 times the measured one.", "The isomer shift is against Ru metal, from the density at the nucleus by a straight line that is fitted to the measured shifts of 11 sites. Four of those are complex ions, which we calculated in salts of our own choice. We haven't compared this nucleus's calculated couplings with measured ones.", "Spin–orbit coupling is left out, which can move the gradients at and beside Ta. In our tests it moved some heavy elements' by next to nothing, and Bi's in Bi₂Se₃ by over half.", "The gradients are those of the magnetic state, whose order, uneven filling of the orbitals or slight distortion can give a site a gradient or an asymmetry that the structure's symmetry forbids.", "The remaining notes are on the crystal's structure and ground state.", "A non-collinear magnetic order, of which none was calculated, may be lower.", "r²SCAN can give a metal moments that are too large, or that the real one lacks, and can choose the wrong order."], "structure": {"cell": {"a": 3.129, "c": 6.062}, "sites": [["Ta", "1a", 0, 0, 0], ["Mn", "1b", 0, 0, 0.5], ["Ru", "2h", 0.5, 0.5, 0.251]], "relaxed_in": "r²SCAN", "starting_structure": "a calculated one from the Open Quantum Materials Database"}, "values": {"sites": {"Ru": {"isomer_shift_mm_per_s": -0.12, "quadrupole_coupling_mm_per_s": -0.38, "Vzz_1e21_V_per_m2": -4.85, "asymmetry": 0.1, "Vzz_axis": "at 50° to its shortest bond (to Ta)", "contact_hyperfine_field_T": null}}}, "ground_state": {"method": "r²SCAN", "program": "dft", "energy_above_hull_meV_per_atom": 15, "magnetic_order": "antiferromagnetic"}, "notes_on_the_results": {"notes": ["At Ru the calculation gives a contact hyperfine field of size 5.9 T.", "By Löwdin's projections, Ru's d orbitals hold 7.46 electrons, and dxy + dx²−y² − (dxz + dyz)/2 − dz² is −0.07, with z along the axis of Vzz. These counts move charge from anions to cations, so they compare only between sites with like neighbours, and to about 0.03 electron. A positive imbalance makes Vzz more positive, but uneven p orbitals, which aren't counted, often outweigh it.", "The remaining notes are on the crystal's structure and ground state.", "The crystal lies 15 meV per atom above another structure of this formula, one from the Materials Project in space group Fm-3m."]}, "run_times": {"this_property": ["r²SCAN single point with electric field gradients, 2 runs (16 atoms, spin-polarised): 43 s (384 k-points) and 82 s (864 k-points) on 16 vCPUs (AMD EPYC).", "r²SCAN single point (16 atoms, 384 k-points, spin-polarised): 93 s on 16 vCPUs (Intel Xeon).", "Together these used 58 vCPU-minutes."]}}